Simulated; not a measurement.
{"material": "amorphous B₀.₈La₀.₂O₁.₅ on GaN", "family": "amorphous insulators on GaN and silicon carbide", "design": {"channel": "GaN", "host": "B", "guest": "La", "share": 0.2, "nitrogen": 0}, "what": "one periodic stack of amorphous B₀.₈La₀.₂O₁.₅ and GaN(0001), with two interfaces", "formula": "Ga120La10B40H18N120O84", "method": "Quenched from the melt with the learned potential PET-MAD, and partly relaxed in r²SCAN with the channel's inner planes held. The barriers use this stack's line-up, HSE06 edges for the channel, and dielectric-dependent PBE0 edges for the vibrating glass. The channel is two mirrored halves, whose backs are capped with hydrogen and face each other across a gap.", "check_against_measurements": {"summary": "Barriers for holes were compared with 18 photoemission values from three groups, mostly of simple oxides on GaN. A change of insulator within one group's values was 0.63 eV off, against 1.03 eV for predicting no change, but among the metal oxides alone it was hardly better than predicting no change. Barriers for electrons failed the same check (1.6 eV off, no better than no change), and oxynitrides, the interface's own dipole and the other properties are unchecked.", "properties": {"barrier for holes": {"bar": "missed, with an error in a change of 0.63 eV, where 0.5 was allowed and predicting no change gives 1.03", "least_change_taken_as_resolved": "0.65 eV"}}, "failed": {"barrier for electrons": "an error in a change of 1.63 eV, against a bar of 0.50 and 1.60 for predicting no change"}}, "known_limit": "Against 12 measured cases on GaN and SiC, ten of this method's conduction edges were within about 0.8 eV, as often high as low. MgO's was about 3 eV too low, and that of an oxide of Al and Ti 1.5 eV too high. So a change in the barrier for electrons between insulators was no better than predicting none.", "caveats": ["By our own rule, a cell is partly crystallised if its cations' strongest Bragg peak is over half a perfect crystal's. Glassy ones have 0.15 to 0.4 of it, and some lie between.", "The hybrid's gaps of these glasses can miss those of real films by about 2 eV either way. Silica's is 9.9 eV against a measured 8.9 (Afanas'ev and Stesmans, 2000), and MgO's barriers on GaN are 2.3 eV for holes and 0.1 for electrons, against a measured 1.2 and 2.8 (Supardan and colleagues, 2019)."], "quench_ps": 14.1, "partly_crystallised": false, "strongest_bragg_peak_of_the_cations": 0.133, "barriers_ev": {"electrons": 3.456, "holes": 1.473}, "r2scan_gap_at_one_k_point_ev": 2.389, "largest_force_left_ev_angstrom": 0.176, "structure_from_learned_potential": {"lattice_angstrom": [[9.567, 5.524, 0.0], [-9.567, 5.524, 0.0], [0.0, 0.0, 47.433]], "sites_fractional": [["Ga", 0.005, 0.5048, 0.5909], ["Ga", 0.1591, 0.8294, 0.5916], ["Ga", 0.9995, 0.0011, 0.5922], ["Ga", 0.1684, 0.335, 0.5901], ["Ga", 0.3299, 0.6695, 0.5911], ["Ga", 0.3345, 0.1665, 0.5915], ["Ga", 0.4999, 0.4993, 0.5903], ["Ga", 0.6664, 0.8354, 0.5901], ["Ga", 0.4986, 0.9995, 0.591], ["Ga", 0.6705, 0.332, 0.5909], ["Ga", 0.8357, 0.665, 0.5907], ["Ga", 0.8335, 0.1706, 0.5905], ["N", 0.1671, 0.671, 0.5763], ["N", 0.329, 0.9981, 0.579], ["N", 0.1671, 0.1677, 0.5783], ["N", 0.3344, 0.5016, 0.5778], ["N", 0.4991, 0.8324, 0.5779], ["N", 0.5037, 0.3336, 0.5779], ["N", 0.6671, 0.6664, 0.579], ["N", 0.8331, 0.0024, 0.5784], ["N", 0.664, 0.1646, 0.5768], ["N", 0.8354, 0.4988, 0.5778], ["N", 0.9957, 0.8354, 0.5771], ["N", 0.0038, 0.3352, 0.5778], ["Ga", 0.1667, 0.6676, 0.5362], ["Ga", 0.3323, 0.9994, 0.5373], ["Ga", 0.1666, 0.1664, 0.5369], ["Ga", 0.3333, 0.5004, 0.5366], ["Ga", 0.4994, 0.8331, 0.5367], ["Ga", 0.5007, 0.3329, 0.5367], ["Ga", 0.667, 0.6665, 0.5369], ["Ga", 0.834, 0.0006, 0.5369], ["Ga", 0.666, 0.1663, 0.5363], ["Ga", 0.8338, 0.4997, 0.5367], ["Ga", 0.9998, 0.834, 0.5366], ["Ga", 0.0007, 0.3338, 0.5366], ["N", 0.0, 0.5, 0.5233], ["N", 0.1667, 0.8333, 0.5233], ["N", 0.0, 0.0, 0.5233], ["N", 0.1667, 0.3333, 0.5233], ["N", 0.3333, 0.6667, 0.5233], ["N", 0.3333, 0.1667, 0.5233], ["N", 0.5, 0.5, 0.5233], ["N", 0.6667, 0.8333, 0.5233], ["N", 0.5, 0.0, 0.5233], ["N", 0.6667, 0.3333, 0.5233], ["N", 0.8333, 0.6667, 0.5233], ["N", 0.8333, 0.1667, 0.5233], ["Ga", 0.0, 0.5, 0.482], ["Ga", 0.1667, 0.8333, 0.482], ["Ga", 0.0, 0.0, 0.482], ["Ga", 0.1667, 0.3333, 0.482], ["Ga", 0.3333, 0.6667, 0.482], ["Ga", 0.3333, 0.1667, 0.482], ["Ga", 0.5, 0.5, 0.482], ["Ga", 0.6667, 0.8333, 0.482], ["Ga", 0.5, 0.0, 0.482], ["Ga", 0.6667, 0.3333, 0.482], ["Ga", 0.8333, 0.6667, 0.482], ["Ga", 0.8333, 0.1667, 0.482], ["N", 0.1667, 0.6667, 0.4685], ["N", 0.3333, 1.0, 0.4685], ["N", 0.1667, 0.1667, 0.4685], ["N", 0.3333, 0.5, 0.4685], ["N", 0.5, 0.8333, 0.4685], ["N", 0.5, 0.3333, 0.4685], ["N", 0.6667, 0.6667, 0.4685], ["N", 0.8333, 1.0, 0.4685], ["N", 0.6667, 0.1667, 0.4685], ["N", 0.8333, 0.5, 0.4685], ["N", 0.0, 0.8333, 0.4685], ["N", 1.0, 0.3333, 0.4685], ["Ga", 0.1667, 0.6667, 0.4273], ["Ga", 0.3333, 1.0, 0.4273], ["Ga", 0.1667, 0.1667, 0.4273], ["Ga", 0.3333, 0.5, 0.4273], ["Ga", 0.5, 0.8333, 0.4273], ["Ga", 0.5, 0.3333, 0.4273], ["Ga", 0.6667, 0.6667, 0.4273], ["Ga", 0.8333, 1.0, 0.4273], ["Ga", 0.6667, 0.1667, 0.4273], ["Ga", 0.8333, 0.5, 0.4273], ["Ga", 0.0, 0.8333, 0.4273], ["Ga", 1.0, 0.3333, 0.4273], ["N", 0.0, 0.5, 0.4138], ["N", 0.1667, 0.8333, 0.4138], ["N", 0.0, 0.0, 0.4138], ["N", 0.1667, 0.3333, 0.4138], ["N", 0.3333, 0.6667, 0.4138], ["N", 0.3333, 0.1667, 0.4138], ["N", 0.5, 0.5, 0.4138], ["N", 0.6667, 0.8333, 0.4138], ["N", 0.5, 0.0, 0.4138], ["N", 0.6667, 0.3333, 0.4138], ["N", 0.8333, 0.6667, 0.4138], ["N", 0.8333, 0.1667, 0.4138], ["Ga", 0.0, 0.5, 0.3725], ["Ga", 0.1667, 0.8333, 0.3725], ["Ga", 0.0, 0.0, 0.3725], ["Ga", 0.1667, 0.3333, 0.3725], ["Ga", 0.3333, 0.6667, 0.3725], ["Ga", 0.3333, 0.1667, 0.3725], ["Ga", 0.5, 0.5, 0.3725], ["Ga", 0.6667, 0.8333, 0.3725], ["Ga", 0.5, 0.0, 0.3725], ["Ga", 0.6667, 0.3333, 0.3725], ["Ga", 0.8333, 0.6667, 0.3725], ["Ga", 0.8333, 0.1667, 0.3725], ["N", 0.1667, 0.6667, 0.359], ["N", 0.3333, 1.0, 0.359], ["N", 0.1667, 0.1667, 0.359], ["N", 0.3333, 0.5, 0.359], ["N", 0.5, 0.8333, 0.359], ["N", 0.5, 0.3333, 0.359], ["N", 0.6667, 0.6667, 0.359], ["N", 0.8333, 1.0, 0.359], ["N", 0.6667, 0.1667, 0.359], ["N", 0.8333, 0.5, 0.359], ["N", 0.0, 0.8333, 0.359], ["N", 1.0, 0.3333, 0.359], ["H", 0.3333, 1.0, 0.3375], ["H", 0.1667, 0.1667, 0.3375], ["H", 0.3333, 0.5, 0.3375], ["H", 0.5, 0.8333, 0.3375], ["H", 0.6667, 0.6667, 0.3375], ["H", 0.6667, 0.1667, 0.3375], ["H", 0.8333, 0.5, 0.3375], ["H", 0.0, 0.8333, 0.3375], ["H", 1.0, 0.3333, 0.3375], ["Ga", 0.0038, 0.4971, 0.0027], ["Ga", 0.1633, 0.8293, 0.0002], ["Ga", 0.0028, 0.0021, 0.0001], ["Ga", 0.1701, 0.3277, 0.0015], ["Ga", 0.3289, 0.6601, 0.0004], ["Ga", 0.3365, 0.1631, 0.9996], ["Ga", 0.5041, 0.5002, 0.0016], ["Ga", 0.6656, 0.8316, 0.9996], ["Ga", 0.4957, 0.9891, 0.002], ["Ga", 0.6667, 0.3313, 0.9979], ["Ga", 0.8308, 0.665, 0.9996], ["Ga", 0.8367, 0.1685, 0.0011], ["N", 0.1663, 0.6652, 0.0144], ["N", 0.3308, 0.995, 0.0136], ["N", 0.1719, 0.1631, 0.0146], ["N", 0.335, 0.4963, 0.0137], ["N", 0.4975, 0.8231, 0.0144], ["N", 0.5023, 0.331, 0.013], ["N", 0.6677, 0.6682, 0.0144], ["N", 0.8328, 0.9996, 0.0128], ["N", 0.664, 0.1631, 0.0125], ["N", 0.8346, 0.4971, 0.0124], ["N", 0.9967, 0.8318, 0.0129], ["N", 0.0048, 0.3312, 0.0148], ["Ga", 0.1672, 0.6671, 0.0552], ["Ga", 0.3325, 0.9995, 0.0548], ["Ga", 0.1677, 0.166, 0.0551], ["Ga", 0.3338, 0.4997, 0.0548], ["Ga", 0.4999, 0.8313, 0.0551], ["Ga", 0.5003, 0.3327, 0.0544], ["Ga", 0.667, 0.6674, 0.055], ["Ga", 0.8332, 0.9996, 0.0544], ["Ga", 0.6662, 0.1668, 0.0544], ["Ga", 0.8329, 0.4996, 0.0543], ["Ga", 0.9994, 0.8332, 0.0543], ["Ga", 0.001, 0.3329, 0.0556], ["N", 0.0, 0.5, 0.0682], ["N", 0.1667, 0.8333, 0.0682], ["N", 0.0, 0.0, 0.0682], ["N", 0.1667, 0.3333, 0.0682], ["N", 0.3333, 0.6667, 0.0682], ["N", 0.3333, 0.1667, 0.0682], ["N", 0.5, 0.5, 0.0682], ["N", 0.6667, 0.8333, 0.0682], ["N", 0.5, 0.0, 0.0682], ["N", 0.6667, 0.3333, 0.0682], ["N", 0.8333, 0.6667, 0.0682], ["N", 0.8333, 0.1667, 0.0682], ["Ga", 0.0, 0.5, 0.1095], ["Ga", 0.1667, 0.8333, 0.1095], ["Ga", 0.0, 0.0, 0.1095], ["Ga", 0.1667, 0.3333, 0.1095], ["Ga", 0.3333, 0.6667, 0.1095], ["Ga", 0.3333, 0.1667, 0.1095], ["Ga", 0.5, 0.5, 0.1095], ["Ga", 0.6667, 0.8333, 0.1095], ["Ga", 0.5, 0.0, 0.1095], ["Ga", 0.6667, 0.3333, 0.1095], ["Ga", 0.8333, 0.6667, 0.1095], ["Ga", 0.8333, 0.1667, 0.1095], ["N", 0.1667, 0.6667, 0.123], ["N", 0.3333, 1.0, 0.123], ["N", 0.1667, 0.1667, 0.123], ["N", 0.3333, 0.5, 0.123], ["N", 0.5, 0.8333, 0.123], ["N", 0.5, 0.3333, 0.123], ["N", 0.6667, 0.6667, 0.123], ["N", 0.8333, 1.0, 0.123], ["N", 0.6667, 0.1667, 0.123], ["N", 0.8333, 0.5, 0.123], ["N", 0.0, 0.8333, 0.123], ["N", 1.0, 0.3333, 0.123], ["Ga", 0.1667, 0.6667, 0.1643], ["Ga", 0.3333, 1.0, 0.1643], ["Ga", 0.1667, 0.1667, 0.1643], ["Ga", 0.3333, 0.5, 0.1643], ["Ga", 0.5, 0.8333, 0.1643], ["Ga", 0.5, 0.3333, 0.1643], ["Ga", 0.6667, 0.6667, 0.1643], ["Ga", 0.8333, 1.0, 0.1643], ["Ga", 0.6667, 0.1667, 0.1643], ["Ga", 0.8333, 0.5, 0.1643], ["Ga", 0.0, 0.8333, 0.1643], ["Ga", 1.0, 0.3333, 0.1643], ["N", 0.0, 0.5, 0.1778], ["N", 0.1667, 0.8333, 0.1778], ["N", 0.0, 0.0, 0.1778], ["N", 0.1667, 0.3333, 0.1778], ["N", 0.3333, 0.6667, 0.1778], ["N", 0.3333, 0.1667, 0.1778], ["N", 0.5, 0.5, 0.1778], ["N", 0.6667, 0.8333, 0.1778], ["N", 0.5, 0.0, 0.1778], ["N", 0.6667, 0.3333, 0.1778], ["N", 0.8333, 0.6667, 0.1778], ["N", 0.8333, 0.1667, 0.1778], ["Ga", 0.0, 0.5, 0.219], ["Ga", 0.1667, 0.8333, 0.219], ["Ga", 0.0, 0.0, 0.219], ["Ga", 0.1667, 0.3333, 0.219], ["Ga", 0.3333, 0.6667, 0.219], ["Ga", 0.3333, 0.1667, 0.219], ["Ga", 0.5, 0.5, 0.219], ["Ga", 0.6667, 0.8333, 0.219], ["Ga", 0.5, 0.0, 0.219], ["Ga", 0.6667, 0.3333, 0.219], ["Ga", 0.8333, 0.6667, 0.219], ["Ga", 0.8333, 0.1667, 0.219], ["N", 0.1667, 0.6667, 0.2325], ["N", 0.3333, 1.0, 0.2325], ["N", 0.1667, 0.1667, 0.2325], ["N", 0.3333, 0.5, 0.2325], ["N", 0.5, 0.8333, 0.2325], ["N", 0.5, 0.3333, 0.2325], ["N", 0.6667, 0.6667, 0.2325], ["N", 0.8333, 1.0, 0.2325], ["N", 0.6667, 0.1667, 0.2325], ["N", 0.8333, 0.5, 0.2325], ["N", 0.0, 0.8333, 0.2325], ["N", 1.0, 0.3333, 0.2325], ["H", 0.3333, 1.0, 0.254], ["H", 0.1667, 0.1667, 0.254], ["H", 0.3333, 0.5, 0.254], ["H", 0.5, 0.8333, 0.254], ["H", 0.6667, 0.6667, 0.254], ["H", 0.6667, 0.1667, 0.254], ["H", 0.8333, 0.5, 0.254], ["H", 0.0, 0.8333, 0.254], ["H", 1.0, 0.3333, 0.254], ["B", 0.0517, 0.1594, 0.6932], ["B", 0.3932, 0.3535, 0.7142], ["B", 0.6688, 0.8777, 0.9349], ["O", 0.1582, 0.0294, 0.8353], ["O", 0.5136, 0.7757, 0.7409], ["O", 0.7764, 0.7363, 0.7739], ["O", 0.3414, 0.8121, 0.7164], ["O", 0.4726, 0.4621, 0.6303], ["O", 0.5965, 0.1366, 0.7403], ["O", 0.0195, 0.461, 0.9617], ["O", 0.0894, 0.1136, 0.7826], ["O", 0.8478, 0.6595, 0.63], ["O", 0.5939, 0.6117, 0.807], ["B", 0.7702, 0.9802, 0.8277], ["B", 0.9069, 0.0942, 0.7378], ["B", 0.2465, 0.6223, 0.8999], ["B", 0.7061, 0.3459, 0.9326], ["O", 0.4932, 0.0876, 0.932], ["O", 0.6528, 0.14, 0.6621], ["O", 0.002, 0.7051, 0.8675], ["B", 0.0852, 0.7151, 0.8895], ["O", 0.3434, 0.2125, 0.6298], ["B", 0.4541, 0.031, 0.8642], ["La", 0.3609, 0.4282, 0.9215], ["B", 0.7316, 0.7237, 0.9058], ["O", 0.5278, 0.5169, 0.9626], ["O", 0.3418, 0.9842, 0.8469], ["O", 0.7851, 0.9916, 0.8557], ["B", 0.839, 0.5047, 0.7246], ["O", 0.6387, 0.9118, 0.816], ["O", 0.0284, 0.0427, 0.9623], ["O", 0.1491, 0.1793, 0.922], ["O", 0.9494, 0.5969, 0.7409], ["O", 0.9694, 0.8429, 0.662], ["B", 0.5256, 0.9919, 0.9426], ["B", 0.5386, 0.0142, 0.6547], ["B", 0.9775, 0.7671, 0.6397], ["O", 0.661, 0.8374, 0.6299], ["O", 0.0593, 0.268, 0.8121], ["O", 0.8488, 0.214, 0.9633], ["O", 0.8967, 0.1767, 0.758], ["B", 0.1552, 0.5393, 0.9487], ["O", 0.2749, 0.6041, 0.9631], ["O", 0.7867, 0.6477, 0.962], ["O", 0.1533, 0.2786, 0.6808], ["O", 0.2976, 0.6476, 0.6287], ["B", 0.4552, 0.523, 0.8134], ["O", 0.3396, 0.3418, 0.7405], ["O", 0.9742, 0.0372, 0.6801], ["O", 0.787, 0.3622, 0.7272], ["O", 0.153, 0.5274, 0.9202], ["B", 0.1749, 0.3678, 0.6596], ["B", 0.4063, 0.8006, 0.7401], ["O", 0.3639, 0.4102, 0.7974], ["O", 0.9435, 0.1738, 0.9048], ["O", 0.7999, 0.7225, 0.8826], ["O", 0.9996, 0.0261, 0.6302], ["O", 0.7765, 0.2687, 0.8417], ["O", 0.6715, 0.8312, 0.9604], ["O", 0.2215, 0.3427, 0.6327], ["O", 0.0292, 0.1711, 0.7213], ["O", 0.3761, 0.8451, 0.7655], ["B", 0.7067, 0.2389, 0.8194], ["O", 0.365, 0.0221, 0.6981], ["O", 0.4836, 0.9863, 0.6289], ["O", 0.5149, 0.954, 0.8699], ["O", 0.1645, 0.4811, 0.6635], ["O", 0.8078, 0.9587, 0.7345], ["La", 0.2442, 0.2899, 0.8429], ["B", 0.9002, 0.3354, 0.9503], ["B", 0.8946, 0.7318, 0.8615], ["La", 0.5527, 0.7717, 0.8591], ["O", 0.1278, 0.5444, 0.7558], ["O", 0.8798, 0.0212, 0.8079], ["B", 0.655, 0.2481, 0.7236], ["La", 0.6468, 0.4687, 0.6665], ["La", 0.7496, 0.1489, 0.886], ["O", 0.103, 0.8055, 0.6283], ["O", 0.6625, 0.7081, 0.6732], ["O", 0.3728, 0.6332, 0.8964], ["B", 0.0093, 0.1391, 0.8011], ["O", 0.8345, 0.3505, 0.9267], ["O", 0.4254, 0.3133, 0.8874], ["O", 0.1208, 0.7794, 0.9634], ["O", 0.196, 0.6915, 0.8841], ["O", 0.5709, 0.258, 0.7021], ["O", 0.3903, 0.1992, 0.8245], ["B", 0.349, 0.3353, 0.6323], ["O", 0.5228, 0.1664, 0.8756], ["O", 0.6488, 0.6044, 0.9212], ["B", 0.1442, 0.8307, 0.9371], ["La", 0.6621, 0.0038, 0.7691], ["O", 0.8744, 0.7585, 0.8353], ["B", 0.7269, 0.224, 0.6395], ["B", 0.1696, 0.5572, 0.6391], ["O", 0.4624, 0.92, 0.9658], ["B", 0.2956, 0.0684, 0.8347], ["O", 0.7106, 0.8367, 0.9103], ["B", 0.6596, 0.5934, 0.9507], ["B", 0.3989, 0.9175, 0.6968], ["B", 0.069, 0.6232, 0.7549], ["B", 0.1128, 0.1666, 0.9505], ["O", 0.2509, 0.9601, 0.9294], ["O", 0.2799, 0.9913, 0.7783], ["O", 0.8257, 0.2042, 0.6276], ["O", 0.4911, 0.4726, 0.7018], ["O", 0.6241, 0.9728, 0.9279], ["B", 0.0795, 0.2237, 0.9029], ["O", 0.6369, 0.3449, 0.9084], ["O", 0.4096, 0.5441, 0.8388], ["La", 0.0103, 0.8767, 0.7973], ["O", 0.6207, 0.4961, 0.7664], ["La", 0.4428, 0.2517, 0.7769], ["La", 0.1527, 0.3543, 0.7625], ["B", 0.2648, 0.8689, 0.7706], ["B", 0.6604, 0.7732, 0.6518], ["B", 0.5215, 0.2744, 0.8907], ["O", 0.1717, 0.3281, 0.8856], ["O", 0.6684, 0.3477, 0.9592], ["O", 0.1781, 0.2998, 0.9628], ["B", 0.6676, 0.6105, 0.7831], ["O", 0.3456, 0.2225, 0.7], ["O", 0.042, 0.5164, 0.6282], ["B", 0.9859, 0.9718, 0.6562], ["O", 0.6388, 0.2038, 0.7965], ["O", 0.6891, 0.3214, 0.6303], ["O", 0.0597, 0.7464, 0.9157], ["O", 0.7835, 0.5601, 0.7064], ["O", 0.1274, 0.755, 0.7692], ["La", 0.6762, 0.6999, 0.7272], ["B", 0.3636, 0.0685, 0.9422], ["O", 0.3565, 0.1579, 0.9606], ["O", 0.4797, 0.9143, 0.6759], ["B", 0.4257, 0.162, 0.6999]]}, "structure_after_r2scan": {"lattice_angstrom": [[9.567, 5.524, 0.0], [-9.567, 5.524, 0.0], [0.0, 0.0, 47.433]], "sites_fractional": [["Ga", 0.0036, 0.5043, 0.5916], ["Ga", 0.1615, 0.8307, 0.5914], ["Ga", 0.9994, 0.0019, 0.5925], ["Ga", 0.1706, 0.3348, 0.5904], ["Ga", 0.3287, 0.6674, 0.5918], ["Ga", 0.3346, 0.1649, 0.591], ["Ga", 0.5014, 0.499, 0.5908], ["Ga", 0.6654, 0.8352, 0.59], ["Ga", 0.4969, 0.9975, 0.5897], ["Ga", 0.669, 0.3319, 0.5916], ["Ga", 0.8376, 0.6668, 0.5912], ["Ga", 0.8319, 0.1697, 0.5916], ["N", 0.1665, 0.6698, 0.5767], ["N", 0.3285, 0.9981, 0.5779], ["N", 0.1669, 0.167, 0.5782], ["N", 0.3362, 0.5014, 0.5779], ["N", 0.4974, 0.8295, 0.5775], ["N", 0.5036, 0.3335, 0.5777], ["N", 0.6681, 0.6667, 0.5792], ["N", 0.8326, 0.0025, 0.5785], ["N", 0.6638, 0.1652, 0.577], ["N", 0.8346, 0.4991, 0.5782], ["N", 0.9968, 0.8364, 0.5773], ["N", 0.0036, 0.3345, 0.5787], ["Ga", 0.1668, 0.6675, 0.5365], ["Ga", 0.332, 0.9995, 0.5368], ["Ga", 0.1664, 0.1663, 0.5369], ["Ga", 0.3337, 0.5006, 0.5368], ["Ga", 0.4989, 0.8323, 0.5366], ["Ga", 0.5009, 0.3331, 0.5368], ["Ga", 0.6671, 0.6664, 0.537], ["Ga", 0.834, 0.001, 0.5371], ["Ga", 0.6663, 0.1667, 0.5365], ["Ga", 0.8336, 0.4997, 0.537], ["Ga", 0.9998, 0.8342, 0.5368], ["Ga", 0.0007, 0.3337, 0.5371], ["N", 0.0, 0.5, 0.5233], ["N", 0.1667, 0.8333, 0.5233], ["N", 0.0, 0.0, 0.5233], ["N", 0.1667, 0.3333, 0.5233], ["N", 0.3333, 0.6667, 0.5233], ["N", 0.3333, 0.1667, 0.5233], ["N", 0.5, 0.5, 0.5233], ["N", 0.6667, 0.8333, 0.5233], ["N", 0.5, 0.0, 0.5233], ["N", 0.6667, 0.3333, 0.5233], ["N", 0.8333, 0.6667, 0.5233], ["N", 0.8333, 0.1667, 0.5233], ["Ga", 0.0, 0.5, 0.482], ["Ga", 0.1667, 0.8333, 0.482], ["Ga", 0.0, 0.0, 0.482], ["Ga", 0.1667, 0.3333, 0.482], ["Ga", 0.3333, 0.6667, 0.482], ["Ga", 0.3333, 0.1667, 0.482], ["Ga", 0.5, 0.5, 0.482], ["Ga", 0.6667, 0.8333, 0.482], ["Ga", 0.5, 0.0, 0.482], ["Ga", 0.6667, 0.3333, 0.482], ["Ga", 0.8333, 0.6667, 0.482], ["Ga", 0.8333, 0.1667, 0.482], ["N", 0.1667, 0.6667, 0.4685], ["N", 0.3333, 1.0, 0.4685], ["N", 0.1667, 0.1667, 0.4685], ["N", 0.3333, 0.5, 0.4685], ["N", 0.5, 0.8333, 0.4685], ["N", 0.5, 0.3333, 0.4685], ["N", 0.6667, 0.6667, 0.4685], ["N", 0.8333, 1.0, 0.4685], ["N", 0.6667, 0.1667, 0.4685], ["N", 0.8333, 0.5, 0.4685], ["N", 0.0, 0.8333, 0.4685], ["N", 1.0, 0.3333, 0.4685], ["Ga", 0.1667, 0.6667, 0.4273], ["Ga", 0.3333, 1.0, 0.4273], ["Ga", 0.1667, 0.1667, 0.4273], ["Ga", 0.3333, 0.5, 0.4273], ["Ga", 0.5, 0.8333, 0.4273], ["Ga", 0.5, 0.3333, 0.4273], ["Ga", 0.6667, 0.6667, 0.4273], ["Ga", 0.8333, 1.0, 0.4273], ["Ga", 0.6667, 0.1667, 0.4273], ["Ga", 0.8333, 0.5, 0.4273], ["Ga", 0.0, 0.8333, 0.4273], ["Ga", 1.0, 0.3333, 0.4273], ["N", 0.0, 0.5, 0.4138], ["N", 0.1667, 0.8333, 0.4138], ["N", 0.0, 0.0, 0.4138], ["N", 0.1667, 0.3333, 0.4138], ["N", 0.3333, 0.6667, 0.4138], ["N", 0.3333, 0.1667, 0.4138], ["N", 0.5, 0.5, 0.4138], ["N", 0.6667, 0.8333, 0.4138], ["N", 0.5, 0.0, 0.4138], ["N", 0.6667, 0.3333, 0.4138], ["N", 0.8333, 0.6667, 0.4138], ["N", 0.8333, 0.1667, 0.4138], ["Ga", 0.0, 0.5, 0.3725], ["Ga", 0.1667, 0.8333, 0.3725], ["Ga", 0.0, 0.0, 0.3725], ["Ga", 0.1667, 0.3333, 0.3725], ["Ga", 0.3333, 0.6667, 0.3725], ["Ga", 0.3333, 0.1667, 0.3725], ["Ga", 0.5, 0.5, 0.3725], ["Ga", 0.6667, 0.8333, 0.3725], ["Ga", 0.5, 0.0, 0.3725], ["Ga", 0.6667, 0.3333, 0.3725], ["Ga", 0.8333, 0.6667, 0.3725], ["Ga", 0.8333, 0.1667, 0.3725], ["N", 0.1667, 0.6667, 0.359], ["N", 0.3333, 1.0, 0.359], ["N", 0.1667, 0.1667, 0.359], ["N", 0.3333, 0.5, 0.359], ["N", 0.5, 0.8333, 0.359], ["N", 0.5, 0.3333, 0.359], ["N", 0.6667, 0.6667, 0.359], ["N", 0.8333, 1.0, 0.359], ["N", 0.6667, 0.1667, 0.359], ["N", 0.8333, 0.5, 0.359], ["N", 0.0, 0.8333, 0.359], ["N", 1.0, 0.3333, 0.359], ["H", 0.3333, 1.0, 0.3375], ["H", 0.1667, 0.1667, 0.3375], ["H", 0.3333, 0.5, 0.3375], ["H", 0.5, 0.8333, 0.3375], ["H", 0.6667, 0.6667, 0.3375], ["H", 0.6667, 0.1667, 0.3375], ["H", 0.8333, 0.5, 0.3375], ["H", 0.0, 0.8333, 0.3375], ["H", 1.0, 0.3333, 0.3375], ["Ga", 0.0034, 0.4999, 0.0022], ["Ga", 0.1634, 0.8322, 0.9999], ["Ga", 0.0037, 0.0064, 0.9993], ["Ga", 0.1706, 0.3309, 0.0013], ["Ga", 0.3283, 0.6623, 0.9999], ["Ga", 0.3367, 0.1661, 0.9999], ["Ga", 0.5046, 0.5035, 0.0014], ["Ga", 0.6669, 0.8363, 0.9992], ["Ga", 0.4959, 0.9923, 0.0019], ["Ga", 0.6659, 0.3337, 0.9997], ["Ga", 0.8308, 0.6679, 0.9991], ["Ga", 0.8358, 0.1727, 0.0008], ["N", 0.1661, 0.6676, 0.0142], ["N", 0.3308, 0.9972, 0.0137], ["N", 0.1719, 0.1661, 0.0146], ["N", 0.3352, 0.4995, 0.0136], ["N", 0.4974, 0.8256, 0.014], ["N", 0.5013, 0.3345, 0.0137], ["N", 0.6685, 0.6722, 0.0143], ["N", 0.8341, 0.0041, 0.0125], ["N", 0.6634, 0.1649, 0.0132], ["N", 0.8357, 0.5012, 0.0127], ["N", 0.997, 0.8355, 0.0126], ["N", 0.0051, 0.3346, 0.0146], ["Ga", 0.1671, 0.6674, 0.055], ["Ga", 0.3325, 0.9997, 0.0547], ["Ga", 0.1675, 0.1663, 0.055], ["Ga", 0.3337, 0.5001, 0.0547], ["Ga", 0.4999, 0.8314, 0.0548], ["Ga", 0.4998, 0.3333, 0.0547], ["Ga", 0.6671, 0.668, 0.0548], ["Ga", 0.8334, 0.0002, 0.0541], ["Ga", 0.6661, 0.1666, 0.0546], ["Ga", 0.8335, 0.5007, 0.0544], ["Ga", 0.9992, 0.8337, 0.054], ["Ga", 0.001, 0.3333, 0.0553], ["N", 0.0, 0.5, 0.0682], ["N", 0.1667, 0.8333, 0.0682], ["N", 0.0, 0.0, 0.0682], ["N", 0.1667, 0.3333, 0.0682], ["N", 0.3333, 0.6667, 0.0682], ["N", 0.3333, 0.1667, 0.0682], ["N", 0.5, 0.5, 0.0682], ["N", 0.6667, 0.8333, 0.0682], ["N", 0.5, 0.0, 0.0682], ["N", 0.6667, 0.3333, 0.0682], ["N", 0.8333, 0.6667, 0.0682], ["N", 0.8333, 0.1667, 0.0682], ["Ga", 0.0, 0.5, 0.1095], ["Ga", 0.1667, 0.8333, 0.1095], ["Ga", 0.0, 0.0, 0.1095], ["Ga", 0.1667, 0.3333, 0.1095], ["Ga", 0.3333, 0.6667, 0.1095], ["Ga", 0.3333, 0.1667, 0.1095], ["Ga", 0.5, 0.5, 0.1095], ["Ga", 0.6667, 0.8333, 0.1095], ["Ga", 0.5, 0.0, 0.1095], ["Ga", 0.6667, 0.3333, 0.1095], ["Ga", 0.8333, 0.6667, 0.1095], ["Ga", 0.8333, 0.1667, 0.1095], ["N", 0.1667, 0.6667, 0.123], ["N", 0.3333, 1.0, 0.123], ["N", 0.1667, 0.1667, 0.123], ["N", 0.3333, 0.5, 0.123], ["N", 0.5, 0.8333, 0.123], ["N", 0.5, 0.3333, 0.123], ["N", 0.6667, 0.6667, 0.123], ["N", 0.8333, 1.0, 0.123], ["N", 0.6667, 0.1667, 0.123], ["N", 0.8333, 0.5, 0.123], ["N", 0.0, 0.8333, 0.123], ["N", 1.0, 0.3333, 0.123], ["Ga", 0.1667, 0.6667, 0.1643], ["Ga", 0.3333, 1.0, 0.1643], ["Ga", 0.1667, 0.1667, 0.1643], ["Ga", 0.3333, 0.5, 0.1643], ["Ga", 0.5, 0.8333, 0.1643], ["Ga", 0.5, 0.3333, 0.1643], ["Ga", 0.6667, 0.6667, 0.1643], ["Ga", 0.8333, 1.0, 0.1643], ["Ga", 0.6667, 0.1667, 0.1643], ["Ga", 0.8333, 0.5, 0.1643], ["Ga", 0.0, 0.8333, 0.1643], ["Ga", 1.0, 0.3333, 0.1643], ["N", 0.0, 0.5, 0.1778], ["N", 0.1667, 0.8333, 0.1778], ["N", 0.0, 0.0, 0.1778], ["N", 0.1667, 0.3333, 0.1778], ["N", 0.3333, 0.6667, 0.1778], ["N", 0.3333, 0.1667, 0.1778], ["N", 0.5, 0.5, 0.1778], ["N", 0.6667, 0.8333, 0.1778], ["N", 0.5, 0.0, 0.1778], ["N", 0.6667, 0.3333, 0.1778], ["N", 0.8333, 0.6667, 0.1778], ["N", 0.8333, 0.1667, 0.1778], ["Ga", 0.0, 0.5, 0.219], ["Ga", 0.1667, 0.8333, 0.219], ["Ga", 0.0, 0.0, 0.219], ["Ga", 0.1667, 0.3333, 0.219], ["Ga", 0.3333, 0.6667, 0.219], ["Ga", 0.3333, 0.1667, 0.219], ["Ga", 0.5, 0.5, 0.219], ["Ga", 0.6667, 0.8333, 0.219], ["Ga", 0.5, 0.0, 0.219], ["Ga", 0.6667, 0.3333, 0.219], ["Ga", 0.8333, 0.6667, 0.219], ["Ga", 0.8333, 0.1667, 0.219], ["N", 0.1667, 0.6667, 0.2325], ["N", 0.3333, 1.0, 0.2325], ["N", 0.1667, 0.1667, 0.2325], ["N", 0.3333, 0.5, 0.2325], ["N", 0.5, 0.8333, 0.2325], ["N", 0.5, 0.3333, 0.2325], ["N", 0.6667, 0.6667, 0.2325], ["N", 0.8333, 1.0, 0.2325], ["N", 0.6667, 0.1667, 0.2325], ["N", 0.8333, 0.5, 0.2325], ["N", 0.0, 0.8333, 0.2325], ["N", 1.0, 0.3333, 0.2325], ["H", 0.3333, 1.0, 0.254], ["H", 0.1667, 0.1667, 0.254], ["H", 0.3333, 0.5, 0.254], ["H", 0.5, 0.8333, 0.254], ["H", 0.6667, 0.6667, 0.254], ["H", 0.6667, 0.1667, 0.254], ["H", 0.8333, 0.5, 0.254], ["H", 0.0, 0.8333, 0.254], ["H", 1.0, 0.3333, 0.254], ["B", 0.0647, 0.168, 0.693], ["B", 0.4239, 0.3707, 0.7145], ["B", 0.6789, 0.8994, 0.9348], ["O", 0.1768, 0.081, 0.8361], ["O", 0.5365, 0.8031, 0.747], ["O", 0.8072, 0.7693, 0.7754], ["O", 0.3634, 0.8193, 0.7191], ["O", 0.4822, 0.4572, 0.6308], ["O", 0.6236, 0.2196, 0.7493], ["O", 0.0151, 0.4684, 0.9609], ["O", 0.095, 0.1423, 0.7817], ["O", 0.8547, 0.6699, 0.6306], ["O", 0.6163, 0.6421, 0.8073], ["B", 0.7812, 0.0123, 0.8277], ["B", 0.9187, 0.1269, 0.7369], ["B", 0.2471, 0.6399, 0.8994], ["B", 0.694, 0.3594, 0.935], ["O", 0.4936, 0.0997, 0.932], ["O", 0.6198, 0.1216, 0.66], ["O", 0.0165, 0.7425, 0.8663], ["B", 0.0906, 0.7375, 0.8887], ["O", 0.3443, 0.2057, 0.6291], ["B", 0.4716, 0.0743, 0.8651], ["La", 0.3656, 0.4467, 0.9214], ["B", 0.7392, 0.7463, 0.9061], ["O", 0.528, 0.5307, 0.9627], ["O", 0.3562, 0.0325, 0.849], ["O", 0.8008, 0.0294, 0.8557], ["B", 0.8814, 0.5593, 0.7252], ["O", 0.6485, 0.9382, 0.8168], ["O", 0.031, 0.0509, 0.9617], ["O", 0.1538, 0.1913, 0.9214], ["O", 0.0004, 0.6584, 0.7381], ["O", 0.9827, 0.8527, 0.6626], ["B", 0.5298, 0.0067, 0.9422], ["B", 0.5079, 0.9949, 0.6524], ["B", 0.9869, 0.7759, 0.64], ["O", 0.6514, 0.8368, 0.6294], ["O", 0.072, 0.3057, 0.8096], ["O", 0.8398, 0.2247, 0.9637], ["O", 0.9132, 0.2159, 0.7561], ["B", 0.1511, 0.549, 0.948], ["O", 0.2702, 0.607, 0.9628], ["O", 0.7861, 0.6573, 0.9616], ["O", 0.1782, 0.2731, 0.6791], ["O", 0.2858, 0.6282, 0.6288], ["B", 0.4738, 0.5636, 0.8115], ["O", 0.3552, 0.3501, 0.7392], ["O", 0.98, 0.0441, 0.6807], ["O", 0.8305, 0.4205, 0.732], ["O", 0.151, 0.5458, 0.9194], ["B", 0.1825, 0.3603, 0.6586], ["B", 0.4299, 0.8275, 0.7442], ["O", 0.382, 0.4532, 0.7951], ["O", 0.9529, 0.2081, 0.9103], ["O", 0.8075, 0.7346, 0.8841], ["O", 0.9946, 0.027, 0.6306], ["O", 0.8238, 0.3356, 0.8475], ["O", 0.6771, 0.8479, 0.9601], ["O", 0.2322, 0.3443, 0.6317], ["O", 0.0406, 0.1959, 0.7198], ["O", 0.408, 0.8965, 0.7669], ["B", 0.7494, 0.2916, 0.8258], ["O", 0.431, 0.0518, 0.7061], ["O", 0.4579, 0.9623, 0.6263], ["O", 0.5285, 0.9925, 0.8698], ["O", 0.1487, 0.4585, 0.6628], ["O", 0.8169, 0.9921, 0.735], ["La", 0.2559, 0.3352, 0.8418], ["B", 0.8915, 0.3443, 0.95], ["B", 0.9061, 0.7679, 0.8623], ["La", 0.5585, 0.8037, 0.8595], ["O", 0.1617, 0.5882, 0.7566], ["O", 0.886, 0.0619, 0.8069], ["B", 0.6981, 0.3097, 0.7288], ["La", 0.6711, 0.4923, 0.6682], ["La", 0.7659, 0.1779, 0.8869], ["O", 0.1106, 0.8116, 0.6283], ["O", 0.6764, 0.7338, 0.6746], ["O", 0.3732, 0.6497, 0.896], ["B", 0.0184, 0.1745, 0.7996], ["O", 0.8194, 0.3611, 0.9275], ["O", 0.4332, 0.3475, 0.8848], ["O", 0.1225, 0.7838, 0.9631], ["O", 0.2, 0.7118, 0.8835], ["O", 0.6313, 0.2904, 0.7023], ["O", 0.4096, 0.2479, 0.8259], ["B", 0.3576, 0.3313, 0.6322], ["O", 0.547, 0.2089, 0.8771], ["O", 0.646, 0.6308, 0.9216], ["B", 0.1441, 0.838, 0.9369], ["La", 0.6832, 0.0503, 0.7717], ["O", 0.8881, 0.8109, 0.8375], ["B", 0.708, 0.2127, 0.6395], ["B", 0.1568, 0.5429, 0.6394], ["O", 0.4671, 0.9324, 0.9653], ["B", 0.3141, 0.1184, 0.8363], ["O", 0.7284, 0.8655, 0.9103], ["B", 0.6592, 0.6101, 0.9504], ["B", 0.4136, 0.9233, 0.6993], ["B", 0.1077, 0.6716, 0.7551], ["B", 0.1169, 0.1754, 0.95], ["O", 0.2516, 0.9669, 0.9295], ["O", 0.306, 0.0324, 0.7825], ["O", 0.808, 0.1906, 0.6287], ["O", 0.5179, 0.4954, 0.7032], ["O", 0.6302, 0.9907, 0.9276], ["B", 0.0838, 0.2431, 0.9044], ["O", 0.6168, 0.3725, 0.9139], ["O", 0.4241, 0.5903, 0.836], ["La", 0.0336, 0.9152, 0.7996], ["O", 0.6417, 0.5368, 0.765], ["La", 0.4739, 0.2901, 0.7787], ["La", 0.1758, 0.3875, 0.7607], ["B", 0.2933, 0.9128, 0.7734], ["B", 0.6626, 0.7864, 0.6524], ["B", 0.5283, 0.3098, 0.891], ["O", 0.1705, 0.3429, 0.8857], ["O", 0.6615, 0.3551, 0.9621], ["O", 0.1815, 0.3073, 0.9628], ["B", 0.692, 0.6459, 0.7834], ["O", 0.4017, 0.2462, 0.7], ["O", 0.0306, 0.5145, 0.6293], ["B", 0.9905, 0.9774, 0.6568], ["O", 0.6719, 0.2385, 0.8045], ["O", 0.6837, 0.3205, 0.6311], ["O", 0.0589, 0.7573, 0.9154], ["O", 0.8132, 0.6004, 0.7069], ["O", 0.1587, 0.7962, 0.7717], ["La", 0.6997, 0.7332, 0.7287], ["B", 0.3628, 0.0762, 0.9423], ["O", 0.352, 0.161, 0.9613], ["O", 0.4427, 0.8957, 0.6733], ["B", 0.4858, 0.1902, 0.7024]]}, "definitions": "The barrier for holes is the channel's valence edge less the insulator's, and that for electrons is the insulator's conduction edge less the channel's. By our own rule, the glass's valence edge passes over one filled level for every 20 anions, which in oxides usually puts it 0.2 to 0.7 eV under the highest, and with nitrogen can put it further. Its conduction edge passes over up to as many empty levels that are spread over fewer than ten atoms.", "run_times": ["r²SCAN and HSE06 on the channel's crystal (4 atoms): 11 s on 16 vCPUs (Intel Xeon).", "melt, quench and vibrations of the glass with PET-MAD, 6 runs (125 atoms): 1,100 to 3,054 s each on 4 vCPUs (AMD EPYC, Intel Xeon).", "r²SCAN relaxation of the glass in the DFT code, 6 runs (125 atoms): 341 to 1,145 s each on 16 vCPUs (AMD EPYC, Intel Xeon).", "levels of the glass in the DFT code, once with HSE06 and twice with dielectric-dependent PBE0, 6 runs (125 atoms): 296 to 749 s each on 16 vCPUs (AMD EPYC, Intel Xeon).", "melt and quench of the insulator on the channel with PET-MAD, 10 runs (302 atoms): 849 to 2,115 s each on 16 vCPUs (AMD EPYC, Intel Xeon).", "r²SCAN relaxation of the stack in the DFT code, 10 runs (392 atoms): 367 to 1,324 s each on 16 vCPUs (AMD EPYC, Intel Xeon)."]}